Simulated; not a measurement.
{"formula": "Y8CN3S4", "space_group": "R-3m", "property": "optical response and colour of a metal", "method": {"name": "r²SCAN", "program": "dft", "known_error": "In our tests on 21 metals, its reflectance near 633 nm missed the measured one by 4 percentage points in the median, but by 19 to 28 in copper, TiN and AuAl₂, and in an earlier test by 38 in VN."}, "notes": ["The spectrum is that of independent particles, without local fields or spin–orbit coupling. The free electrons' damping isn't calculated, but taken as 0.1 eV. The transitions between bands are smeared by 0.1 eV, and their lifetimes, which would smooth peaks and dips, are left out.", "A reflectance is a flat surface's at normal incidence, and the colour is that of its mirror reflection in daylight. They and ε are means over polarisations. The film is free-standing and has that mean ε, and the sunlight is AM1.5G. The sphere is far smaller than the wavelength, and a value for a range is a mean over photon energy. The dip is the lowest clear local minimum from 390 to 750 nm, and its place is only rough.", "The lowest plasmon is taken as the first energy at which ε₁ rises through zero with an ε₂ under 2, or under 5 if that zero is sharp. The strongest peak of energy loss can lie far higher."], "values": {"unscreened_plasma_energy_of_free_electrons_eV": 4.39, "least_unscreened_plasma_energy_over_polarisations_eV": 3.85, "polarisation_of_plasmon_and_onset": "across c", "lowest_plasmon_eV": 1.82, "interband_onset_eV": null, "width_of_clear_window_above_plasmon_eV": 0.0, "reflectance_percent": {"450 nm": 18, "550 nm": 16, "633 nm": 12, "650 nm": 15}, "permittivity_at_633_nm": {"ε1": 1.7, "ε2": 2.3}, "dip_in_reflectance": {"wavelength_nm": 610, "reflectance_percent": 11}, "interband_ε2": {"0.5 eV": 1.2, "0.75 eV": 0.69, "1 eV": 1.7, "1.25 eV": 3.3, "1.5 eV": 3.1, "2 eV": 2.0, "3 eV": 2.8, "5 eV": 5.0}, "colour_CIELAB": {"L*": 46, "a*": -7, "b*": -6, "C*": 9}, "sunlight_absorbed_by_an_opaque_piece_percent": 60, "daylight_through_a_10_nm_film_percent": 74, "width_of_hyperbolic_range_eV": 0.0, "absorption_of_a_small_sphere_in_water_um2_per_um3": {"400 to 700 nm": 13, "700 to 1350 nm": 25}, "mean_interband_ε2_from_800_to_2500_nm": 2.0}, "structure": {"cell": {"a": 7.292, "c": 18.774}, "sites": [["Y", "6c", 0, 0, 0.2635], ["Y", "18h", 0.1665, 0.8335, 0.0704], ["C", "3a", 0, 0, 0], ["N", "9e", 0.5, 0, 0], ["S", "3b", 0, 0, 0.5], ["S", "9d", 0.5, 0, 0.5]], "relaxed_in": "r²SCAN", "starting_structure": "a calculated one from the Alexandria database"}, "ground_state": {"method": "r²SCAN", "program": "dft", "energy_above_hull_meV_per_atom": 15, "magnetic_order": "none"}, "notes_on_the_results": {"notes": ["The free electrons' plasma energy is 4.39 eV (4.6 across c and 3.8 along c). The plasmon is given for light polarised across c, where the crystal conducts best. With the transitions between bands, the lowest plasmon lies at 1.82 eV, where that polarisation's ε₁ rises through zero and ε₂, with the free electrons' part, is 2.0. By axis, the lowest plasmons are: 1.82 eV across c and 1.12 eV along c.", "Up to 8 eV, the mean ε₂ of the transitions between bands has local peaks of 4.1 at 1.4 eV and 3.4 at 2.6 eV. For light polarised across c, the ε₂ of the transitions between bands is already over 1 at 0.3 eV, the lowest energy that is looked at, so no onset is given. But it falls under 1 higher up. Counting only energies below 5 eV, it stays there longest from 0.54 eV, and that stretch ends at 0.78 eV. It is over 1 at the plasmon, so no clear window, in which it would stay under 1, opens there.", "At 633 nm, depending on the polarisation, it reflects 9% across c and 19% along c, a contrast of 10 points.", "Between 0.5 and 5 eV, a small sphere of it in water absorbs with its most prominent peak at 1.52 eV, where its cross-section for each volume is 44 μm² per μm³ and ε is −3.0 + 2.7i for the polarisation that absorbs most. The sphere's plasmon needs ε₁ near −3.5 and a small ε₂.", "From 1.13 eV to 1.82 eV, ε₁ is negative for one polarisation and positive for another. But to count as hyperbolic it has to be larger in size than ε₂ in both, and no such range is 0.05 eV wide. Within that stretch it comes nearest at 1.20 eV, where ε is −7.7 + 3.7i across c and 2.7 + 3.8i along c."]}, "run_times": {"this_property": ["r²SCAN single point with independent-particle optics (16 atoms, 6×6×6 k-mesh, 192 bands, k·p interpolation between the k-points): 1.8 min on 4 vCPUs (AMD EPYC)."]}}